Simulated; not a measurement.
{"formula": "SrSi(BO3)2", "space_group": "R-3", "property": "Bader charges", "method": {"name": "r²SCAN, with Bader's analysis of the density", "program": "our DFT code", "known_error": "In our tests on over 100 crystals, our DFT code's and VASP's mean charges of an element differed by 0.01 e in the median, and by about 0.3 e at most, in perchlorates, where our DFT code's match a calculation with all the electrons."}, "notes": ["A Bader charge is not an oxidation state: in a salt it's usually smaller, and in an alloy it also counts how the atoms share the space.", "Our own script averages the atoms' charges, and gives any maximum of the density on a bond between two like atoms of a non-metal or metalloid to those atoms.", "The remaining notes are on the crystal's structure and ground state.", "The gap in r²SCAN is typically 20 to 30% too narrow, by our tests."], "structure": {"cell": {"a": 4.688, "c": 16.048}, "sites": [["Sr", "3a", 0, 0, 0], ["Si", "3b", 0, 0, 0.5], ["B", "6c", 0, 0, 0.2268], ["O", "18f", 0.01, 0.4205, 0.8984]], "relaxed_in": "r²SCAN", "starting_structure": "a calculated one from the Open Quantum Materials Database"}, "values": {"mean_charges_e": {"Sr": 1.69, "Si": 3.36, "B": 2.42, "O": -1.65}, "mean_basin_volumes_Å3": {"Sr": 16.4, "Si": 2.5, "B": 1.5, "O": 13.3}}, "ground_state": {"method": "r²SCAN", "program": "our DFT code", "energy_above_hull_meV_per_atom": 85, "magnetic_order": "none"}, "run_times": {"this_property": ["Our DFT code, r²SCAN single point with Bader charges (10 atoms, 432 k-points): 15 s on 4 vCPUs (AMD EPYC)."]}}